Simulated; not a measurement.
{"formula": "Cu2NiF5", "space_group": "Cmcm", "property": "band gap", "method": {"name": "HSE06, without phonons or spin–orbit coupling", "program": "dft", "known_error": "In our tests HSE06 left no gap in two magnets that are measured to have one of about 1 eV or more."}, "notes": ["The calculation keeps the crystal's symmetry, so it could miss a gap that needs orbitals or charges to order, or atoms to pair.", "The remaining notes are on the crystal's structure and ground state.", "r²SCAN+U can choose the wrong magnetic order, or give one to a crystal that really has none."], "caution": "The crystal's structure or ground state is in some doubt; see the notes after the results.", "values": {"band_gap_eV": 0.0, "sizes_of_the_largest_moments_within_atomic_spheres_μB": {"Ni": 1.74, "Cu": 0.43}}, "structure": {"cell": {"a": 3.989, "b": 10.284, "c": 9.996}, "sites": [["Cu", "8f", 0, 0.135, 0.0779], ["Ni", "4c", 0, 0.7948, 0.25], ["F", "4c", 0, 0.2514, 0.25], ["F", "8f", 0, 0.0735, 0.6104], ["F", "8f", 0, 0.3389, 0.5983]], "relaxed_in": "r²SCAN+U (U = 2.4 eV on Ni)", "starting_structure": "a calculated one from the Alexandria database"}, "ground_state": {"method": "r²SCAN+U", "program": "dft", "energy_above_hull_meV_per_atom": 122, "band_gap_eV": 0.0, "magnetic_order": "antiferromagnetic", "kind_of_order_is_decided_in_this_method": false}, "notes_on_the_results": {"notes": ["The remaining notes are on the crystal's structure and ground state.", "The magnetic order is undecided, since the lowest states are too close to rank with confidence.", "The crystal comes out as a metal with its U, which suits insulators: a U favours moments, and an order of charges or orbitals that would open a gap can be missed."]}, "run_times": {"this_property": ["HSE06 single point with band energies, 2 runs (16 atoms, 96 k-points, bands at 6 k-points, spin-polarised): 93 s to 2.0 min each on 16 vCPUs (AMD EPYC).", "PBEsol+U single point, 2 runs (16 atoms, 12 k-points, spin-polarised): 9 to 11 s each on 4 vCPUs (AMD EPYC).", "PBEsol+U search for the lowest filling of the orbitals (16 atoms, 12 k-points, spin-polarised, light settings): 18 s on 4 vCPUs (AMD EPYC).", "Together these used 60 vCPU-minutes."]}}